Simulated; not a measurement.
{"material": "amorphous As₃₀Ge₂₉Se₄₁", "nominal_atomic_percent": {"As": 30.0, "Ge": 29.0, "Se": 41.0}, "how_its_cells_were_made": "A learned potential (a NEP) cooled 6 melts of about 100 atoms (starting temperature 1200 K) at 0.7 K/ps, under 0.3 GPa, and another, PET-MAD, annealed them. VASP, in r²SCAN+rVV10 without spin, then relaxed each glass's atoms and volume at 0 K. The melts were cooled under a load, which was chosen to bring six trial glasses near their measured densities. So fast a quench leaves more disorder than a real glass has, and the composition may really crystallise or unmix.", "cell": "Number 2 of 5. One cell's values scatter about the glass's.", "atoms_in_the_cell": {"As": 30, "Ge": 29, "Se": 41}, "structure": {"method": "A learned potential's quench, last relaxed in r²SCAN+rVV10 by our DFT code.", "cubic_cell_side_angstrom": 14.096, "positions_angstrom": {"As": [[11.08, 1.17, 7.88], [8.76, 5.54, 12.78], [10.12, 3.77, 10.36], [12.98, 7.85, 13.29], [3.42, 3.48, 2.57], [12.85, 13.35, 2.4], [4.06, 7.59, 10.81], [1.44, 7.13, 2.87], [4.17, 13.4, 9.23], [12.49, 5.48, 13.07], [1.26, 1.94, 8.47], [8.81, 2.23, 7.7], [5.61, 9.23, 9.86], [2.47, 3.96, 7.73], [13.28, 12.7, 7.54], [9.44, 6.58, 0.78], [12.72, 1.43, 11.3], [0.35, 3.01, 12.08], [10.73, 5.95, 11.35], [12.22, 2.91, 9.32], [6.37, 6.96, 10.3], [1.42, 12.16, 8.43], [3.37, 2.09, 0.54], [1.22, 3.99, 5.58], [10.76, 2.58, 12.41], [0.06, 13.79, 0.27], [3.16, 14.06, 11.34], [10.05, 10.62, 4.68], [8.22, 9.68, 3.21], [2.55, 0.07, 7.52]], "Ge": [[7.64, 7.65, 12.26], [1.9, 6.29, 5.11], [4.7, 2.95, 7.27], [0.84, 13.38, 10.56], [10.36, 8.34, 5.7], [10.65, 8.39, 13.7], [9.81, 0.43, 11.94], [5.61, 1.2, 8.84], [0.59, 11.29, 4.48], [5.13, 5.18, 2.03], [6.93, 3.73, 5.19], [6.98, 9.34, 6.7], [12.8, 8.35, 10.75], [7.61, 11.34, 1.3], [7.39, 0.18, 11.97], [8.33, 12.64, 8.9], [2.31, 11.22, 13.53], [11.61, 9.56, 3.1], [10.46, 13.65, 9.64], [0.89, 2.04, 0.2], [2.18, 2.1, 10.74], [4.31, 8.88, 12.9], [6.63, 1.08, 1.74], [3.95, 7.32, 2.92], [9.82, 0.52, 1.37], [1.7, 5.01, 1.73], [13.46, 6.64, 7.65], [3.76, 4.02, 13.18], [4.4, 9.9, 3.33]], "Se": [[7.19, 5.12, 3.28], [1.13, 7.88, 6.69], [10.55, 10.26, 1.11], [4.85, 9.0, 7.61], [11.54, 7.31, 3.88], [5.06, 11.57, 1.83], [6.95, 12.26, 10.76], [9.14, 2.83, 5.4], [5.24, 2.05, 5.11], [5.91, 4.71, 13.92], [6.45, 10.6, 4.7], [0.39, 13.68, 4.13], [8.29, 13.41, 2.76], [10.72, 13.22, 13.7], [11.32, 5.17, 1.06], [13.19, 10.65, 6.25], [3.77, 3.93, 10.81], [2.83, 10.66, 5.08], [2.17, 5.74, 13.59], [6.31, 8.44, 0.02], [13.15, 4.61, 6.37], [2.1, 12.85, 1.12], [2.43, 9.01, 0.29], [0.36, 11.32, 12.03], [13.86, 10.21, 2.54], [13.95, 3.49, 1.8], [11.99, 11.81, 9.4], [6.91, 2.11, 10.59], [11.36, 7.79, 7.82], [8.67, 10.44, 7.99], [4.27, 6.4, 5.13], [5.97, 13.92, 13.79], [4.23, 11.17, 12.18], [6.37, 4.68, 7.32], [9.3, 9.31, 11.92], [13.99, 6.25, 9.91], [11.64, 1.32, 2.67], [8.54, 2.36, 0.76], [0.98, 9.47, 10.67], [8.18, 7.37, 6.17], [7.36, 0.16, 7.3]]}}, "density": {"method": "The volume that VASP's r²SCAN+rVV10 gave after the learned potential's quench.", "known_error": "It was about 4% under the measured density in 32 chalcogenide glasses and films.", "g_per_cm3": 4.5}, "thermal_conductivity": {"method": "Calculated by the harmonic theory of Allen and Feldman, in r²SCAN+rVV10 without spin, by our plane-wave PAW DFT code. That relaxed the cell's atoms again at its volume, to 0.003 eV/Å, and found its force constants by perturbation theory, at 300 eV and Γ. They were interpolated to 4×4×4 wavevectors, with the long-ranged forces of the Born charges. A mode's diffusivity sums its couplings to the others by the heat flux, and we gave that sum's delta function a Gaussian's standard deviation of 0.45 meV, which is four spacings of the lower half of the modes. The modes have Bose–Einstein statistics, and the structure is frozen at every temperature. Anharmonicity, the long free paths of sound waves, any electrons' heat and a film's interfaces are left out.", "known_error": "It usually reads low, and it failed its check on changes. For about 35 chalcogenide glasses and films at room temperature, it gave a median of about 0.75 of the measured value, and 0.6 to 1.15 for eight in ten. Most bulk selenides read about 0.7, as did Ge₂Sb₂Te₅, the best-measured film, while one laboratory's films and two Te-rich glasses mostly read high. It followed the changes among bulk Ge–Ga–Se glasses, but among like tellurides it did worse than assuming none. Other temperatures are unchecked, and many such glasses soften or crystallise below 600 K.", "at_300_k_w_per_m_k": 0.165, "along_x_y_and_z_at_300_k_w_per_m_k": [0.191, 0.14, 0.165], "by_temperature_w_per_m_k": {"100 K": 0.146, "150 K": 0.157, "200 K": 0.161, "250 K": 0.164, "300 K": 0.165, "400 K": 0.167, "500 K": 0.167, "600 K": 0.168}}, "dielectric_response": {"method": "Perturbation theory in r²SCAN+rVV10 by our DFT code, on one shifted k-point, with the ions' part from the harmonic modes at Γ. One soft mode can dominate that part in a cell.", "known_error": "These weren't checked against measurements, and defect levels in a quenched cell's gap can inflate them. In 99 chalcogenide cells the electronic constant was a median 6% above that of a method in VASP, and the static one 9%. In this cell, the program warned that the k-points may be too few for this response.", "electronic_dielectric_constant": 8.9, "static_dielectric_constant": 11.6, "mean_born_charges_e": {"As": 0.05, "Ge": 1.99, "Se": -1.44}}, "notes_on_the_results": {"remarks": ["One melt gave no relaxation. The relaxation stalled."]}, "run_times": ["r²SCAN+rVV10 relaxation, perturbation theory with a field and Allen–Feldman sums in our DFT code (100 atoms): 939 s on 16 vCPUs (AMD EPYC)."]}